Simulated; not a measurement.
{"formula": "Pb2NiTeO6", "space_group": "Fm-3m", "property": "magnetic ground state among collinear orders", "method": {"name": "r²SCAN+U (U = 2.4 eV on Ni)", "program": "dft", "known_error": "On oxides and halides with a U in our tests, it told rightly whether a magnet has a net moment or is an antiferromagnet in 158 of 184, missed measured ordered moments by 0.3 μB on average, and gave an order to 10 of 11 that really have none. Its competing phases and elements may have used any of our builds. Put on one zero, their energies agreed within 0.13 meV per atom in nine of ten, but about one magnetic run in fifty ended in another state."}, "notes": ["The moments are spins alone, and a site's is that within a sphere whose radius is about 0.4 of its atom's shortest bond.", "The values with spin–orbit coupling rest on a further run, with no atom moved and the spins started along c. All the others leave it out.", "In our tests on oxides of divalent Mn or Ni, the gap in r²SCAN with a U was mostly too narrow, by up to 1.8 eV."], "caution": "Some of these results are doubtful; see the notes after them.", "structure": {"cell": {"a": 7.974}, "sites": [["Pb", "8c", 0.25, 0.25, 0.25], ["Ni", "4a", 0, 0, 0], ["Te", "4b", 0.5, 0.5, 0.5], ["O", "24e", 0.2589, 0, 0]], "relaxed_in": "r²SCAN+U (U = 2.4 eV on Ni)", "starting_structure": "a calculated one from the Open Quantum Materials Database"}, "values": {"magnetic_order": "antiferromagnetic", "kind_of_order_is_decided_in_this_method": true, "net_moment_μB_per_formula_unit": 0.0, "site_moments_μB": {"Ni": [1.72, -1.72]}, "with_spin_orbit": {"sizes_of_spin_moments_μB": {"Ni": 1.72}}, "without_it_on_the_same_k_points": {"sizes_of_spin_moments_μB": {"Ni": 1.72}}, "list_of_orders": [{"order": "the ground state's order (spins opposed in 2/3 of the Ni–Ni pairs at 5.64 Å)", "energy_meV_per_magnetic_atom": -28}, {"order": "spins opposed in half of the Ni–Ni pairs at 5.64 Å", "energy_meV_per_magnetic_atom": -20}, {"order": "parallel spins", "energy_meV_per_magnetic_atom": 0}, {"order": "no moments", "energy_meV_per_magnetic_atom": 2207}]}, "ground_state": {"method": "r²SCAN+U", "program": "dft", "energy_above_hull_meV_per_atom": 53}, "notes_on_the_results": {"notes": ["By their coarse meshes of k-points, the list's energies can be several meV off.", "Spins are opposed in 2/3 of the Ni–Ni pairs at 5.64 Å and in none at 7.97 Å. The spins form alternating (100) layers, 4.0 Å apart.", "This is the lowest state found from four collinear starts. The list's distances and energies, per Ni, are from rougher runs with fewer k-points, on the structure relaxed from parallel spins. With the two compared states relaxed and with the full k-points, this state lies 29 meV per Ni below parallel spins. In the list, the state at +2207 is a metal."]}}